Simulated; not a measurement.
{"step": "NbH3(Cp)* → NbH3* + (Cp)*", "abbreviations": {"Cp": "cyclopentadienyl, C5H5"}, "face": "NbSi₂(10-12)", "about": "Part of a network of reactions for the thermal atomic layer deposition of NbSi2 on itself. The slab was cut from the crystal at rev-vdW-DF2's lattice (a = 4.810, c = 6.607 Å), and is 7.6 Å thick, with its lowest 52% of atoms held and Si outermost. In rev-vdW-DF2 it had the lowest surface energy, by only 1 to 3%, of 24 endings of 6 low-index faces that aren't polar, each in its smallest cell, at chemical potentials midway between those of the film's equilibria with its two neighbouring solids. In rev-vdW-DF2's tests of this slab with Cl, CO and an adatom, a finer k-mesh than the energies' moved an energy of adsorption by up to 0.006 eV (0.5%), a wider cell (where the site was the same) by 0.01 eV (1.0%), and more held layers by 0.03 eV (2.5%), where the percentages are of those energies' mean size.", "method": "Plane-wave PAW DFT in our DFT code. rev-vdW-DF2 made the structures and vibrations, from starts that learned potentials proposed, and r²SCAN+rVV10, optB88-vdW and RPBE are single points on those structures. optB88-vdW is close kin to rev-vdW-DF2, so their agreement shows little, and RPBE has no dispersion, so it binds large fragments too weakly. A star marks what is adsorbed. Each fragment is alone in its cell on a clean face, where a film that grows is crowded and rough. Energies are electronic, with no zero-point energy unless they say so. The slab is Nb27Si60, with its lowest 45 atoms held, in a cell of 1.53 nm² by 25 Å, with a dipole correction. Its k-mesh is 2×2 shifted for structures and 3×3 shifted for energies, which are extrapolated from a Gaussian smearing of 0.2 eV. Each energy had a search for lower electronic states. rev-vdW-DF2's also tested for a magnet, and the other methods have spin only where it found one. Wavenumbers are with the slab held still, so by the reduced mass the stretch of a bond to one of its atoms is too low, by up to about half where that atom is much the lighter. Reactants and products are each at their lowest found, and apart, from runs that aren't among those timed here. Atoms count as bonded within 1.22 times the sum of their covalent radii plus 0.1 Å, and hollows of different stacking aren't told apart.", "search": "The learned potential PET-MAD began 64 scans, and refined the lowest. DFT tried 1 of the lowest paths, and a lower one may exist. Moves between sites and conformers are taken to be faster than the step. One calculator jumped between all these structures, which is the likely cause of any warning on its trajectory's energy.", "known_errors": ["Against 15 barriers of small molecules on Ru, Rh, Ir and NiAl, derived from measurements (three are those of functionals that match molecular beams, one of them RPBE), the mean absolute error was 0.41 eV (46% of the mean size) in rev-vdW-DF2, 0.50 (55%) in r²SCAN+rVV10, 0.35 (39%) in optB88-vdW and 0.16 (18%) in RPBE. On average rev-vdW-DF2 put the 7 from the gas 0.56 eV (77%) too low, the 5 splittings on the surface 0.29 eV (31%) too low and the 3 recombinations 0.28 eV (22%) too high. In rev-vdW-DF2, 29 differences between them of over 0.2 eV (0.87 on average) were 58% off, and 86% had the right sign. So rev-vdW-DF2 missed our pass mark (0.2 eV and 25%, with differences under 50% off and 85% right in sign). RPBE met it. Trends between faces are barely tested. No measured case had a halogen, a precursor or a large ligand, or was on Mo or a silicide.", "In all 26 whole reactions that were checked against tabulated enthalpies (of metal halides, carbonyls and RuO₄), all four methods put the way from the gaseous precursor to the film too far uphill, by a mean 1.6 to 1.9 eV a molecule (47% to 57% of the mean size). Their spread doesn't show this error, and how it's shared among the steps is unknown.", "A random 162 steps were searched again on PET-MAD alone, about three times as hard and from another seed. In rev-vdW-DF2 its top was over 0.1 eV lower (about 14% of a typical barrier) in 24, and that much higher in 11. Only 10 of the lower ones were converged saddles that lead to the products, and those were at most 0.5 eV lower.", "As a test of the program alone, VASP made r²SCAN+rVV10 single points on the same structures for 1099 steps of smaller fragments without spin. Its barriers differed from our DFT code's by a mean 0.004 eV (0.6% of their mean size), and by at most 0.03."], "outcome": "On the lowest proposed path DFT couldn't converge this step's saddle, so the barrier is only an estimate, which may be too high or too low. The top is no stationary point: DFT relaxed it with its reacting coordinates held where PET-MAD's path was highest, and with springs on any other bond within the adsorbate that was about to part. Its distances from the slab were held too, as a first relaxation slid away from that point or was otherwise unsound. ", "reaction_energy_eV": {"rev-vdW-DF2": 1.62, "r²SCAN+rVV10": 1.67, "optB88-vdW": 1.61, "RPBE": 1.72, "range": "0.11 eV, 7% of their mean size (0.06 eV without RPBE)", "signs": "agree"}, "in_rev-vdW-DF2": {"apart": {"NbH3(Cp)*": "Nb to 3 Nb and 3 Si; H to 1 Nb and 1 Si; H to 2 Nb (×2)", "NbH3*": "Nb to 3 Nb and 3 Si; H to 1 Nb (×2); H to 2 Nb", "(Cp)*": "C to 1 Nb (×2); C to 1 Si"}, "at_the_top": {"bonds_to_the_slab_Å": {"Nb1–Nb(s)": [2.61, 2.77], "Nb1–Si(s)": [2.69, 2.79, 2.79, 3.26], "C8–Si(s)": [2.02], "H12–Nb(s)": [1.93], "H13–Si(s)": [1.67], "H14–Si(s)": [1.63]}, "own_bonds_Å": {"C2–C4": 1.45, "C4–C6": 1.38, "C6–C8": 1.47, "C2–C10": 1.37, "C8–C10": 1.48, "Nb1–H12": 1.89, "Nb1–H13": 1.98, "Nb1–H14": 2.0}, "bader_charge_e": -1.28, "bader_charges_e": {"Nb1": 0.88, "C2": -0.03, "C4": -0.05, "C6": -0.06, "C8": -0.5, "C10": -0.09}, "work_function_eV": {"clean": 4.98, "with_it": 4.44}, "d_band_centre_of_the_bonded_atoms_when_clean_eV": 0.6, "largest_move_of_a_slab_atom_Å": 0.37, "wavenumbers_cm-1": "34i 33 82 87 128 144 149 190 258 456 533 540 557 617 680 730 802 809 864 891 901 949 955 986 1024 1069 1073 1099 1210 1230 1277 1283 1312 1368 1396 1405 1509 2965 3019 3106 3124 3132", "structure_Å": "Nb1 0.00 0.00 0.63; C2 -3.09 2.56 3.26; H3 -2.69 3.49 3.66; C4 -2.65 1.24 3.62; H5 -1.88 1.02 4.37; C6 -3.38 0.31 2.93; H7 -3.29 -0.78 2.99; C8 -4.28 1.01 2.00; H9 -5.31 0.63 1.90; C10 -4.10 2.45 2.35; H11 -4.74 3.26 1.97; H12 1.43 -1.23 0.75; H13 -0.95 -1.63 1.23; H14 1.54 1.18 1.11; Si(s) 0.78 1.01 -2.36; Nb(s) -1.66 -0.05 -1.57; Nb(s) 1.42 -1.24 -1.17; Si(s) -0.69 2.41 -0.61; Si(s) 2.24 1.35 -0.35; Si(s) -1.01 -2.32 -0.29; Si(s) -3.68 0.90 0.08"}}, "doubts": ["Some of these results are doubtful; see the notes after them."], "notes_on_the_results": {"doubts": ["NbH3(Cp)* moves an atom of the slab by 1.57 Å, so it doesn't simply lie on the face as that was cut.", "NbH3* moves an atom of the slab by 1.48 Å, so it doesn't simply lie on the face as that was cut."]}, "run_times": ["a search for a fragment's poses with the learned potential PET-MAD (101 atoms): 855 s on 16 vCPUs (AMD EPYC).", "a search for a step's saddles with the learned potential PET-MAD (101 atoms): 4,119 s on 16 vCPUs (Intel Xeon).", "rev-vdW-DF2 search for a saddle and its ends in our DFT code, with the learned potential PET-MAD choosing the steps (101 atoms): 2,594 s on 16 vCPUs (Intel Xeon).", "rev-vdW-DF2 relaxation of a slab in our DFT code (87 atoms): 33 s on 16 vCPUs (AMD EPYC).", "rev-vdW-DF2 single point on a slab in our DFT code, with a search for lower electronic states, 3 runs (87 to 101 atoms): 16 to 289 s each on 16 vCPUs (AMD EPYC).", "r²SCAN+rVV10 single point on a slab in our DFT code, with a search for lower electronic states, 2 runs (87 to 101 atoms): 89 to 147 s each on 16 vCPUs (AMD EPYC).", "optB88-vdW single point on a slab in our DFT code, with a search for lower electronic states, 2 runs (87 to 101 atoms): 48 to 49 s each on 16 vCPUs (AMD EPYC).", "RPBE single point on a slab in our DFT code, with a search for lower electronic states, 2 runs (87 to 101 atoms): 24 to 34 s each on 16 vCPUs (AMD EPYC).", "rev-vdW-DF2 relaxation of a held top in our DFT code, with the learned potential PET-MAD choosing the steps (101 atoms): 117 s on 16 vCPUs (Intel Xeon).", "rev-vdW-DF2 force constants of an adsorbate by finite differences in our DFT code, 3 runs (101 atoms): 685 to 1,258 s each on 16 vCPUs (Intel Xeon)."]}